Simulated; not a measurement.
{"formula": "CsMgRhCl6", "space_group": "P312", "property": "band gap", "method": {"name": "HSE06, without phonons or spin–orbit coupling, but for the values that name the coupling", "program": "dft", "known_error": "In our tests on 13 compounds of Ru, Rh or Os without moments, to which it gave under 2.3 eV, HSE06's gap was always wider than the measured one, by 0.35 eV on average."}, "notes": ["If this gap lies between the filled and the empty d levels of Rh, excitations within that shell can absorb light far below it.", "HSE06's band edges were sought on its k-mesh, at points where the ground state's bands lie at or near their edges, and where its own levels pointed to a narrower gap. So a place that symmetry doesn't fix is usually taken from those bands, and is only rough.", "Coordinates of k are in the reciprocal axes of the conventional cell."], "structure": {"cell": {"a": 6.232, "c": 7.85}, "sites": [["Cs", "1a", 0, 0, 0], ["Mg", "1d", "1/3", "2/3", 0.5], ["Rh", "1f", "2/3", "1/3", 0.5], ["Cl", "6l", 0.3688, 0.0169, 0.3266]], "relaxed_in": "r²SCAN+rVV10", "starting_structure": "a calculated one from the Alexandria database"}, "values": {"band_gap_eV": 3.64, "gap_type": "indirect, but nearly direct", "valence_top_at": "M", "conduction_bottom_at": "near k = (0.33, 0.33, 0.08)", "least_direct_gap_eV": 3.66, "least_direct_gap_at": "near k = (0.33, 0.33, 0.08)", "band_gap_with_spin_orbit_eV": 3.6}, "ground_state": {"method": "r²SCAN+rVV10", "program": "dft", "energy_above_hull_meV_per_atom": 43, "band_gap_eV": 2.28, "magnetic_order": "none"}, "notes_on_the_results": {"notes": ["The gap with spin–orbit coupling is HSE06's, less the 0.04 eV that the coupling takes from the gap in r²SCAN on this structure."]}, "run_times": {"this_property": ["HSE06 single point with band energies (9 atoms, 48 k-points, bands at 4 k-points): 25 s on 16 vCPUs (Intel Xeon).", "r²SCAN single point, 2 runs (9 atoms): 4 s (48 k-points) and 18 s (180 k-points) on 4 vCPUs.", "r²SCAN single point with band energies, 2 runs (9 atoms, 48 k-points): 7 s (bands at 23 k-points) and 11 s (bands at 34 k-points) on 4 vCPUs (AMD EPYC).", "r²SCAN+SOC single point with band energies (9 atoms, 48 k-points, with a search for the band edges over many further k-points): 28 s on 16 vCPUs (Intel Xeon).", "Together these used 17 vCPU-minutes.", "Of these, the runs added for a study of the band edges with spin–orbit coupling (methods run: r²SCAN, r²SCAN+SOC) used 10 vCPU-minutes.", "A calculation may also rest on runs that weren't added for it."]}}